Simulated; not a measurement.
{"formula": "Mn6Ga2C", "space_group": "P4/mmm", "property": "magnetic ground state among collinear orders", "method": {"name": "r²SCAN", "program": "dft", "known_error": "On metals of V to Ni other than oxides and halides in our tests, it told rightly whether a magnet has a net moment or is an antiferromagnet in 82 of 96, made strong magnets' net moments 14% too large on average, and gave moments to 13 of 22 that have no magnetic order. Its competing phases and elements may have used any of our builds. Put on one zero, their energies agreed within 0.13 meV per atom in nine of ten, but about one magnetic run in fifty ended in another state."}, "notes": ["The moments are spins alone, and a site's is that within a sphere whose radius is about 0.4 of its atom's shortest bond.", "A label such as Mn1 counts that element's sites, in the structure's order.", "Moments that are too large can reverse the polarisation's sign, as they do in iron.", "In our tests r²SCAN made most magnetic metals' net moments too large, a few by over half. A weak moment can be several times too large, and even a large one may not be real.", "r²SCAN's large moments on Mn made several metals' volumes over 5% too large in our tests."], "caution": "Some of these results are doubtful; see the notes after them.", "values": {"magnetic_order": "ferrimagnetic", "kind_of_order_is_decided_in_this_method": true, "net_moment_μB_per_formula_unit": 4.99, "magnetisation_T": 0.49, "site_moments_μB": {"Mn1": -3.84, "Mn2": 2.87, "Mn3": 2.91, "Ga": -0.08, "C": -0.23}, "spin_polarisation_at_fermi_level_percent": -17, "list_of_orders": [{"order": "the ground state's order (spins opposed in all of the Mn1–Mn3 pairs at 2.71 Å, none of the Mn2–Mn2 pairs at 2.79 Å, none of the Mn2–Mn3 pairs at 2.80 Å and none of the Mn3–Mn3 pairs at 3.72 Å)", "energy_meV_per_magnetic_atom": -70}, {"order": "spins opposed in half of the Mn1–Mn3 pairs at 2.71 Å, none of the Mn2–Mn2 pairs at 2.79 Å, none of the Mn2–Mn3 pairs at 2.80 Å and none of the Mn3–Mn3 pairs at 3.72 Å", "energy_meV_per_magnetic_atom": -32}, {"order": "spins opposed in half of the Mn1–Mn3 pairs at 2.71 Å, none of the Mn2–Mn2 pairs at 2.79 Å, half of the Mn2–Mn3 pairs at 2.80 Å and all of the Mn3–Mn3 pairs at 3.72 Å", "energy_meV_per_magnetic_atom": -27}, {"order": "parallel spins", "energy_meV_per_magnetic_atom": 0}]}, "structure": {"cell": {"a": 3.966, "c": 7.592}, "sites": [["Mn", "2e", 0, 0.5, 0.5], ["Mn", "2f", 0, 0.5, 0], ["Mn", "2g", 0, 0, 0.2581], ["Ga", "2h", 0.5, 0.5, 0.248], ["C", "1a", 0, 0, 0]], "relaxed_in": "r²SCAN", "starting_structure": "a calculated one, made by putting other elements into a structure from the Materials Project or the Crystallography Open Database and relaxing it with the learned potential PET-OMat"}, "ground_state": {"method": "r²SCAN", "program": "dft", "energy_above_hull_meV_per_atom": 1}, "notes_on_the_results": {"notes": ["By their coarse meshes of k-points, the list's energies can be several meV off.", "The polarisation is averaged over about 0.1 eV, and is negative since it favours the minority spin.", "Spins are opposed in all of the Mn1–Mn3 pairs at 2.70 Å and in none of the Mn2–Mn3 pairs at 2.79 Å.", "This is the lowest state found from 31 collinear starts. The list's distances and energies, per Mn, are from rougher runs with fewer k-points, on the structure relaxed from parallel spins. With the two compared states relaxed and with the full k-points, this state lies 78 meV per Mn below parallel spins. The list leaves out further states, from −22 up."]}}